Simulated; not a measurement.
{"series": "Loss of Br from MHBr as a radical, in the gas", "what_changes": "the central atom, M", "about": "These values are gathered from the members' own records, and the series may have further members that aren't given here. A pair of members is compared in the methods that have both. The methods disagree on it if two put it in opposite orders, each by more than any stated margin, and it's otherwise too close to tell if one is within that margin. Signs are counted likewise. A percentage is null where the mean size is within the margin. Agreement between methods doesn't show that they're right.", "quantities": [{"quantity": "the reaction's enthalpy at 298 K, in kJ/mol", "methods_and_checks": ["Single points, in Gaussian bases, on PBE0-D3(BJ) structures, with shared vibrational and spin–orbit terms. CCSD(T) is in a triple-zeta basis, with MP2's correction to quadruple zeta. A member may never have been made. The check that follows covers only the members that are marked as within it. On 36 measured main-group bond enthalpies (nearly all to H, halogens or alkyls, and none of them to Ga or In), ωB97M-V is off by a mean of 10 kJ/mol (3.1%), and passes the marks that were set beforehand."], "members": [{"member": "ZnHBr", "note": "It's within the check.", "ωB97M-V": 391.9, "PBE0-D3(BJ)": 392.4, "r²SCAN-D4": 397.1, "ωB97M(2)": 402.2, "CCSD(T)": 406.0}, {"member": "SeHBr", "note": "It's within the check.", "ωB97M-V": 196.1, "PBE0-D3(BJ)": 212.2, "r²SCAN-D4": 210.3, "ωB97M(2)": 206.5, "CCSD(T)": 201.1}, {"member": "TeHBr", "note": "It's within the check. TeH has a degenerate ground state, whose spin–orbit lowering (about 22 kJ/mol to first order) is treated only roughly, and may be missed in part or wholly. Every method shares that error.", "ωB97M-V": 189.7, "PBE0-D3(BJ)": 205.8, "r²SCAN-D4": 203.1, "ωB97M(2)": 200.9, "CCSD(T)": 196.2}], "agreement": {"margin": 4.0, "all methods": {"on_each_member's_sign": {"agree": 3, "disagree": 0}, "on_each_pair's_order": {"agree": 3, "disagree": 0}}, "PBE0-D3(BJ) against ωB97M-V": {"on_each_member's_sign": {"agree": 3, "disagree": 0}, "on_each_pair's_order": {"agree": 3, "disagree": 0}, "mean_difference": 10.9, "mean_absolute_difference_as_percent_of_the_mean_size": 4.2, "mean_absolute_difference_in_changes_between_members_as_percent_of_their_mean_size": 7.7}, "r²SCAN-D4 against ωB97M-V": {"on_each_member's_sign": {"agree": 3, "disagree": 0}, "on_each_pair's_order": {"agree": 3, "disagree": 0}, "mean_difference": 10.9, "mean_absolute_difference_as_percent_of_the_mean_size": 4.2, "mean_absolute_difference_in_changes_between_members_as_percent_of_their_mean_size": 4.5}, "ωB97M(2) against ωB97M-V": {"on_each_member's_sign": {"agree": 3, "disagree": 0}, "on_each_pair's_order": {"agree": 3, "disagree": 0}, "mean_difference": 10.6, "mean_absolute_difference_as_percent_of_the_mean_size": 4.1, "mean_absolute_difference_in_changes_between_members_as_percent_of_their_mean_size": 0.4}, "CCSD(T) against ωB97M-V": {"on_each_member's_sign": {"agree": 3, "disagree": 0}, "on_each_pair's_order": {"agree": 3, "disagree": 0}, "mean_difference": 8.53, "mean_absolute_difference_as_percent_of_the_mean_size": 3.3, "mean_absolute_difference_in_changes_between_members_as_percent_of_their_mean_size": 4.5}}}, {"quantity": "the length of the bond that breaks, in Å", "methods_and_checks": ["Relaxed in PBE0-D3(BJ), in the DFT code. On 33 measured gas-phase bond lengths, PBE0-D3(BJ) is off by a mean of 0.009 Å (0.5%), and passes the marks that were set beforehand."], "members": [{"member": "ZnHBr", "PBE0-D3(BJ)": 2.218}, {"member": "SeHBr", "PBE0-D3(BJ)": 2.31}, {"member": "TeHBr", "PBE0-D3(BJ)": 2.485}]}]}